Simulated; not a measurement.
{"material": "MoSSe on antimonene", "family": "stacked monolayers of unlike semiconductors", "design": {"first": "antimonene", "second": "MoSSe"}, "what": "The band offsets of one monolayer on another. The barrier for an electron is the second sheet's conduction edge less the first's, and for a hole the first's valence edge less the second's. Where a sheet's two faces are of different elements, the one named last faces the other sheet. A polar sheet's free structure may be given either way up. No sheet's stability was tested. Structures are Cartesian, in Å.", "method": "Each free sheet is relaxed in r²SCAN+rVV10 within its structure type, after a rough relaxation in PBEsol. Its band edges against the vacuum are HSE06's, with r²SCAN's shift by spin–orbit coupling. A slightly strained common cell, relaxed in r²SCAN+rVV10, adds the dipole that joining makes. It stands for a twisted or incommensurate stack, on which the spacing and binding depend. The sheets' mixing of states and screening of each other are left out, as are excitons, and an alloy is one ordered cell. All is in VASP, without spin polarisation.", "check_against_measurements": {"summary": "No barrier for electrons was scored against a measurement in this family. Five between dichalcogenides of Mo, W or Pt were missed by 0.07 eV on average (Baranowski 2017, Li 2021, Catanzaro 2023, Zhao 2024, Zhang 2025). The one that was found for another sheet, from MoS₂ into BN, is converted from two measurements for holes that disagree (Xing 2020, Huberich 2026), and the calculation is 1.3 eV under their mean. The barrier for holes failed its check, mostly through doubtful measurements that it missed by up to 2.8 eV, as from WSe₂ into SnS₂ (Zribi 2019). It was 0.4 to 0.5 eV too small into BN from three dichalcogenides (Ulstrup 2019, Sushko 2020, Magorrian 2022), and 0.4 too large from MoSe₂ into PbI₂ (Xiao 2020). From WS₂ into GaS it is 0.97 eV, against 0.58 for stoichiometric GaS and 0.92 for a sulphur-poor film (Lu 2021). The least change below is a guess from those misses. No binding energy was checked.", "properties": {"barrier for electrons": {"bar": "unchecked", "least_change_taken_as_resolved": "0.6 eV"}}, "failed": {"barrier for holes": "an error in a change of 1.12 eV, against a bar of 0.35 and 1.07 for predicting no change, mostly through three doubtful measurements among nine"}}, "caution": "Some of these results are doubtful; see the notes after them.", "first": {"name": "antimonene", "formula": "Sb", "structure_type": "a buckled honeycomb", "edges_against_the_facing_vacuum_eV": {"r2SCAN": {"valence": -5.048, "conduction": -3.543}, "HSE06": {"valence": -5.178, "conduction": -3.441}, "HSE06_with_spin_orbit_shift": {"valence": -4.907, "conduction": -3.442}}, "edges_in_this_cell's_zone": ["Γ", "0.59 Å⁻¹ from Γ"], "gap_eV": 1.466, "least_direct_gap_eV": 1.919, "vacuum_rise_from_far_to_facing_side_eV": -0.0, "before_relaxing": {"symbols": ["Sb", "Sb"], "cell": [[4.292, 0.0, 0.0], [-2.146, 3.716981, 0.0], [0.0, 0.0, 15.506512]], "positions": [[0.0, 0.0, 7.0], [0.0, 2.477987, 8.506512]]}, "relaxed": {"symbols": ["Sb", "Sb"], "cell": [[4.071427, 0.0, 0.0], [-2.035714, 3.525959, 0.0], [0.0, 0.0, 15.631252]], "positions": [[0.0, 0.0, 7.0], [0.0, 2.35064, 8.631252]]}}, "second": {"name": "MoSSe", "formula": "MoSeS", "structure_type": "trigonal prisms, like MoS₂", "edges_against_the_facing_vacuum_eV": {"r2SCAN": {"valence": -5.475, "conduction": -3.816}, "HSE06": {"valence": -5.696, "conduction": -3.662}, "HSE06_with_spin_orbit_shift": {"valence": -5.606, "conduction": -3.668}}, "edges_in_this_cell's_zone": ["K", "K"], "gap_eV": 1.938, "least_direct_gap_eV": 1.938, "vacuum_rise_from_far_to_facing_side_eV": -0.748, "before_relaxing": {"symbols": ["S", "Mo", "Se"], "cell": [[3.1571, 0.0, 0.0], [-1.57855, 2.734129, 0.0], [0.0, 0.0, 17.374148]], "positions": [[-0.0, 1.822753, 7.0], [0.0, 0.0, 8.576602], [-0.0, 1.822753, 10.374148]]}, "relaxed": {"symbols": ["S", "Mo", "Se"], "cell": [[3.239897, 0.0, 0.0], [-1.619949, 2.805833, 0.0], [0.0, 0.0, 17.215508]], "positions": [[-0.0, 1.870555, 7.0], [-0.0, 0.0, 8.522285], [-0.0, 1.870555, 10.215508]]}}, "alignment": "type II, with electrons in MoSSe and holes in antimonene, 1.24 eV apart", "barriers_from_first_into_second_eV": {"electron": -0.224, "hole": 0.697}, "stack": {"principal_strains": [[0.0007, 0.0007], [-0.0007, -0.0007]], "spacing_A": 3.699, "rigid_binding_meV_per_A2": 13.85, "rise_of_second_sheet_by_the_dipole_eV": 0.002, "before_relaxing": {"symbols": ["Sb", "Sb", "Sb", "Sb", "Sb", "Sb", "Sb", "Sb", "Sb", "Sb", "Sb", "Sb", "Sb", "Sb", "Sb", "Sb", "Sb", "Sb", "Sb", "Sb", "Sb", "Sb", "Sb", "Sb", "S", "Mo", "Se", "S", "Mo", "Se", "S", "Mo", "Se", "S", "Mo", "Se", "S", "Mo", "Se", "S", "Mo", "Se", "S", "Mo", "Se", "S", "Mo", "Se", "S", "Mo", "Se", "S", "Mo", "Se", "S", "Mo", "Se", "S", "Mo", "Se", "S", "Mo", "Se", "S", "Mo", "Se", "S", "Mo", "Se", "S", "Mo", "Se", "S", "Mo", "Se", "S", "Mo", "Se", "S", "Mo", "Se"], "cell": [[14.113112, 0.0, 0.0], [-7.056554, 12.222315, 0.0], [0.0, 0.0, 22.70776]], "positions": [[-3.528277, 10.185262, 7.0], [-1.17609, 10.185262, 8.631252], [-3.528277, 6.111157, 7.0], [-1.176091, 6.111157, 8.631252], [1e-06, 8.14821, 7.0], [2.352187, 8.148209, 8.631252], [3.52828, 10.185262, 7.0], [5.880466, 10.185262, 8.631252], [1e-06, 4.074105, 7.0], [2.352187, 4.074105, 8.631252], [3.528279, 6.111157, 7.0], [5.880465, 6.111157, 8.631252], [7.056557, 8.14821, 7.0], [-4.704369, 8.148209, 8.631252], [0.0, 0.0, 7.0], [2.352186, -0.0, 8.631252], [3.528278, 2.037052, 7.0], [5.880464, 2.037052, 8.631252], [7.056557, 4.074105, 7.0], [9.408743, 4.074105, 8.631252], [7.056556, -0.0, 7.0], [9.408742, -0.0, 8.631252], [10.584835, 2.037052, 7.0], [-1.176092, 2.037052, 8.631252], [9.594943, 1.242133, 15.70776], [11.451931, 1.456559, 14.185475], [9.594943, 1.242133, 12.492252], [9.223546, 4.458532, 15.70776], [11.080534, 4.672958, 14.185475], [9.223546, 4.458532, 12.492252], [6.623761, 2.528693, 15.70776], [8.48075, 2.743119, 14.185475], [6.623761, 2.528693, 12.492252], [4.023977, 0.598854, 15.70776], [5.880966, 0.81328, 14.185475], [4.023977, 0.598854, 12.492252], [6.252364, 5.745091, 15.70776], [8.109352, 5.959518, 14.185475], [6.252364, 5.745091, 12.492252], [3.65258, 3.815252, 15.70776], [5.509568, 4.029678, 14.185475], [3.65258, 3.815252, 12.492252], [1.052796, 1.885413, 15.70776], [2.909784, 2.099839, 14.185475], [1.052796, 1.885413, 12.492252], [5.50957, 12.177889, 15.70776], [0.31, 0.17, 14.185475], [5.50957, 12.177889, 12.492252], [5.880967, 8.96149, 15.70776], [7.737955, 9.175916, 14.185475], [5.880967, 8.96149, 12.492252], [3.281183, 7.031651, 15.70776], [5.138171, 7.246077, 14.185475], [3.281183, 7.031651, 12.492252], [0.681399, 5.101812, 15.70776], [2.538387, 5.316238, 14.185475], [0.681399, 5.101812, 12.492252], [12.194727, 3.171972, 15.70776], [-0.061397, 3.386399, 14.185475], [12.194727, 3.171972, 12.492252], [2.909786, 10.248049, 15.70776], [4.766774, 10.462476, 14.185475], [2.909786, 10.248049, 12.492252], [0.310002, 8.31821, 15.70776], [2.16699, 8.532636, 14.185475], [0.310002, 8.31821, 12.492252], [-2.289783, 6.388371, 15.70776], [-0.432794, 6.602797, 14.185475], [-2.289783, 6.388371, 12.492252], [-0.061396, 11.534609, 15.70776], [1.795593, 11.749035, 14.185475], [-0.061396, 11.534609, 12.492252], [-2.66118, 9.60477, 15.70776], [-0.804192, 9.819196, 14.185475], [-2.66118, 9.60477, 12.492252], [8.852148, 7.67493, 15.70776], [-3.403976, 7.889357, 14.185475], [8.852148, 7.67493, 12.492252], [-5.632361, 10.891329, 15.70776], [-3.775373, 11.105755, 14.185475], [-5.632361, 10.891329, 12.492252]]}, "relaxed": {"symbols": ["Sb", "Sb", "Sb", "Sb", "Sb", "Sb", "Sb", "Sb", "Sb", "Sb", "Sb", "Sb", "Sb", "Sb", "Sb", "Sb", "Sb", "Sb", "Sb", "Sb", "Sb", "Sb", "Sb", "Sb", "S", "Mo", "Se", "S", "Mo", "Se", "S", "Mo", "Se", "S", "Mo", "Se", "S", "Mo", "Se", "S", "Mo", "Se", "S", "Mo", "Se", "S", "Mo", "Se", "S", "Mo", "Se", "S", "Mo", "Se", "S", "Mo", "Se", "S", "Mo", "Se", "S", "Mo", "Se", "S", "Mo", "Se", "S", "Mo", "Se", "S", "Mo", "Se", "S", "Mo", "Se", "S", "Mo", "Se", "S", "Mo", "Se"], "cell": [[14.113112, 0.0, 0.0], [-7.056554, 12.222315, 0.0], [0.0, 0.0, 22.566474]], "positions": [[-3.521496, 10.192026, 7.0], [-1.172602, 10.183012, 8.639795], [10.592462, 6.112028, 7.001272], [-1.16672, 6.111487, 8.634502], [0.001872, 8.150593, 7.000243], [2.348717, 8.15338, 8.639424], [3.526929, 10.183521, 7.000302], [5.878311, 10.191772, 8.63509], [-0.000711, 4.071881, 7.000631], [2.347459, 4.075605, 8.636057], [3.518241, 6.11518, 7.000664], [5.874078, 6.117639, 8.622576], [7.057746, 8.155779, 7.000642], [9.416764, 8.154665, 8.626245], [0.002832, 0.000325, 7.000783], [2.352995, 0.000963, 8.637896], [3.521983, 2.037795, 7.00059], [5.873, 2.029869, 8.629479], [7.051899, 4.071262, 7.001284], [9.412209, 4.067137, 8.620779], [7.056415, -0.005271, 7.000518], [9.406059, -0.007815, 8.63667], [10.588316, 2.025728, 7.000233], [-1.173198, 2.033169, 8.636195], [9.598583, 1.236715, 15.550966], [11.453337, 1.457966, 14.025154], [9.596871, 1.252461, 12.332735], [9.227745, 4.456422, 15.566474], [11.080258, 4.675559, 14.038189], [9.219996, 4.464831, 12.354851], [6.623689, 2.523596, 15.558444], [8.483377, 2.744063, 14.040221], [6.63267, 2.535581, 12.343029], [4.024127, 0.597522, 15.547259], [5.882947, 0.813991, 14.025547], [4.027374, 0.60168, 12.326908], [6.248126, 5.745136, 15.564015], [8.108359, 5.959086, 14.050109], [6.25882, 5.739251, 12.351702], [3.648485, 3.813855, 15.553648], [5.511198, 4.027856, 14.04046], [3.662682, 3.814062, 12.334891], [1.052082, 1.883731, 15.545144], [2.910666, 2.099437, 14.024506], [1.052969, 1.887684, 12.325793], [5.509279, 12.177608, 15.544391], [0.309646, 0.169751, 14.020918], [5.509345, 12.177343, 12.324944], [5.87804, 8.964861, 15.552726], [7.735767, 9.175355, 14.032728], [5.881809, 8.949794, 12.333996], [3.276163, 7.032135, 15.54661], [5.137713, 7.243118, 14.033984], [3.286424, 7.024109, 12.327613], [0.681368, 5.102228, 15.546016], [2.538147, 5.313689, 14.023934], [0.679343, 5.101778, 12.324226], [12.198228, 3.170214, 15.551323], [-0.062093, 3.3872, 14.022828], [12.18773, 3.180295, 12.333209], [2.908849, 10.246539, 15.54118], [4.766793, 10.460829, 14.02086], [2.912726, 10.245887, 12.31835], [0.309876, 8.321289, 15.540147], [2.166578, 8.531456, 14.016273], [0.306592, 8.317655, 12.317551], [-2.285721, 6.392477, 15.554616], [-0.434314, 6.603608, 14.021393], [-2.300978, 6.389962, 12.336629], [-0.059181, 11.532381, 15.541812], [1.797968, 11.749501, 14.018832], [-0.058971, 11.541189, 12.321031], [-2.659119, 9.608787, 15.545904], [-0.804782, 9.821001, 14.016197], [-2.667577, 9.602853, 12.325986], [8.851893, 7.679948, 15.562167], [-3.406709, 7.890929, 14.033147], [8.844749, 7.667044, 12.348848], [-5.632026, 10.894331, 15.547729], [-3.776477, 11.10679, 14.021835], [-5.636104, 10.885922, 12.328541]]}}, "notes_on_the_results": {"warnings": ["One barrier is too near zero for this method to settle the type of alignment."]}, "run_times": ["r²SCAN+rVV10 relaxation of a free sheet in VASP, on 8×8 k-points (2 atoms): 122 s on 16 vCPUs (AMD EPYC).", "r²SCAN and HSE06 bands of a free sheet in VASP, on 12×12 k-points (2 atoms): 105 s on 16 vCPUs (AMD EPYC).", "r²SCAN bands of a free sheet with spin–orbit coupling in VASP, on 24×24 k-points (2 atoms): 168 s on 16 vCPUs (AMD EPYC).", "r²SCAN+rVV10 relaxation of a free sheet in VASP, on 10×10 k-points (3 atoms): 259 s on 16 vCPUs (AMD EPYC).", "r²SCAN and HSE06 bands of a free sheet in VASP, on 18×18 k-points (3 atoms): 279 s on 16 vCPUs (Intel Xeon).", "r²SCAN bands of a free sheet with spin–orbit coupling in VASP, on 36×36 k-points (3 atoms): 435 s on 16 vCPUs (Intel Xeon).", "r²SCAN+rVV10 search for the stack's spacing in VASP, on 2×2 k-points (81 atoms): 3,103 s on 60 vCPUs (AMD EPYC).", "r²SCAN+rVV10 relaxation of the stack in VASP, on 2×2 k-points (81 atoms): 2,112 s on 60 vCPUs (AMD EPYC).", "r²SCAN+rVV10 energy and dipole of the stack in VASP, on 2×2 k-points (81 atoms): 1,066 s on 60 vCPUs (AMD EPYC).", "r²SCAN+rVV10 energy and dipole of the stack's lower sheet in VASP, on 2×2 k-points (24 atoms): 255 s on 60 vCPUs (AMD EPYC).", "r²SCAN+rVV10 energy and dipole of the stack's upper sheet in VASP, on 2×2 k-points (57 atoms): 676 s on 60 vCPUs (AMD EPYC)."]}